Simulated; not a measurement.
{"property": "capture of carriers at a defect's level", "host": "monoclinic ZrO₂", "formula": "ZrO2", "space_group": "P2_1/c", "defect": "In on a site of Zr", "symbol": "In_Zr", "level": "(+1/0)", "series": ["Capture at the levels of In_Zr in monoclinic ZrO₂", "Capture at the (+1/0) level of In_Zr in monoclinic ZrO₂, alone and with a neighbouring defect", "Capture at the (+1/0) level of defects on a site of Zr in monoclinic ZrO₂", "Capture at the (+1/0) level of In on a cation's site, in several hosts"], "method": "Every value is calculated by DFT, and not measured, in our plane-wave PAW DFT code. Each is under its method's name: the screened hybrid HSE06; DD-r²SCAN, which is r²SCAN with a share of 1/ε∞ = 0.206 of unscreened exact exchange; the middle-range hybrid HISS; or plain r²SCAN, whose gap is too narrow. The cell has 144 sites, on r²SCAN's lattice, with one mean-value k-point and smooth cutoffs centred on 510 eV (HSE06 and HISS) and 540 eV (DD-r²SCAN and r²SCAN). Each charge's start came from a search of many sites, shapes and spins in r²SCAN and HSE06, on an earlier build. HSE06 relaxed those starts. To find two states that a downhill path joins, one charge's structure is then given the other charge and relaxed. Each method relaxed both states at those spins, and followed each along the line through the minima, with closed shells kept unpolarised. Lower electronic states were searched for at both minima's structures, and not at the other points. The points take a looser SCF tolerance than the default, which moved a test's energy by under 0.2 meV. Where the carrier leaves its orbital on the defect, the difference of the two curves is extended as a straight line. Levels have Kumagai and Oba's correction (Phys. Rev. B 89, 195205), and count from that method's own band edges. The ions beyond the cell are added, as a second vibration that a point charge displaces, to the relaxation energies, Huang–Rhys factors, light, barriers and cross-sections. Cross-sections follow Alkauskas, Yan and Van de Walle (Phys. Rev. B 90, 075202), on each method's anharmonic curves. All take HSE06's electron–phonon coupling with the bands within 26 meV of the edge, uncorrected for the cell's charge, and a point charge's Sommerfeld factor at HSE06's harmonic mean mass. That analysis is by our own code. There is no spin–orbit coupling, dispersion term, vibrational entropy or narrowing of the gap by vibrations.", "lab_check": {"result": "This kind missed most of the marks that were set before it was compared with measurements. Only its levels passed. The figures are HSE06's, mostly for Si, Ge and GaN, and no gate oxide or silicon nitride was checked.", "levels": "Passed in HSE06 and DD-r²SCAN, and missed in the other two. 55 of 57 were found, and missed by 0.13 eV on average (10% of the gap), and by up to 0.67. DD-r²SCAN's missed by 0.13, HISS's by 0.18 and r²SCAN's by 0.28. Differences within a host missed by 0.14 eV, which is 90% of their mean size, though those over 0.2 eV had the right sign in 93% of pairs. The only three in oxides (Ga₂O₃ and ZnO) were all about 0.4 eV too shallow (34 to 71% of their depth). HSE06's gaps of GaN and AlN are 8% too narrow, and the other hybrids' 5 to 16% too wide. Oxides' gaps may be further off.", "relaxation_energies": "Missed. 20 were too large by 0.17 eV on average (53% of the measured mean), as an offset and not a factor, and the other hybrids' were larger still. In GaN about 0.07 eV of that comes from how the measured ones are defined. Changes within a host were good to 28%, and those over 0.1 eV had the right sign in 96% of pairs. Ten phonon energies were 37% too low, largely as they leave out the ions beyond the cell.", "light": "Missed. All 16 energies were too low, by 0.45 eV on average (17%; DD-r²SCAN's missed by 12% and HISS's by 11%) and by up to 1.3 in ZnO, though changes over 0.2 eV within a host all had the right sign. Ten widths in GaN were within 11% on average, but their order was unreliable.", "cross_sections": "Missed badly. 30 of 44 got a value. The 16 that release under three times their relaxation energy were off by a median factor of 10, and by up to 10⁵. The other 14 were off by a median factor of about 6,000, and by up to 10¹⁰ or more, nearly all too low, as were all 7 at attractive centres.", "barriers": "Missed. The cross-sections' own had a value for only 11, which missed by 0.02 eV on average, or as much as their size. Of the 16 classical barriers on the curves, 8 were under 0.1 eV, and the rest were 0.12 to 2.3 eV. So a high barrier or a small cross-section here doesn't show that the real capture is slow."}, "known_error": "A random sample, of 69 levels of 25 defects, was repeated in HSE06 in a cell about twice as large, at one k-point. In gaps over 2 eV the levels moved by 0.3% of the gap on average, the relaxation energies by 1.5% of their mean and the barriers by 5% of theirs. In narrower gaps those were 1.3%, 7% and 27%, the last mostly in a few cases. Cross-sections typically moved under twofold, but at worst by over 10⁵ (in Ge). By the later, fuller set of those repeats, about one in nine distances between the minima, and one in seven Huang–Rhys factors, moved by 10% or more. Searching 26 crossings in all coordinates changed their barriers by about 20% of their mean, and lowered 5 by over 0.1 eV. In a small cell, VASP's HSE06 repeated 172 sums of the two relaxation energies to 0.3% of their mean in the wider gaps, and to 0.5% in the narrower. In one more it ended in another electronic state, and was 55% higher. A barrier that rests on an extended curve is rough. Searching 61 defects again, with three times the random moves, found a lower state at 7 of their 183 stable charges (4%).", "definitions": "Q is the mass-weighted distance along the straight line from the higher charge's minimum (x = 0) to the lower's (x = 1). A charge's relaxation energy is its energy at the other's structure above its own minimum. Its phonon energy is from the cell's curvature along Q about that minimum, and its Huang–Rhys factor counts the phonons in its relaxation. A barrier on the curves is the least classical energy at which the two states meet, with the carrier at its band's edge. Tunnelling or a crossing off the line can make a real activation energy far lower, and a repulsive centre's field adds to it. Marcus's is (released − λ)²/4λ, for the mean relaxation energy λ, where the two are within twofold. A capture is inverted if it releases more than the final charge's relaxation energy. Light's energies are vertical ones, between the level and that band's edge. They're given where they lie in the gap and both charges keep the carrier on the defect, and don't show that it glows. A width is at half height, for a Gaussian. It takes one vibration along the line for all those in the cell, and so is narrower than they would give wherever soft and stiff ones both take part. A cross-section is for direct capture by many phonons alone, into one final structure, and is the coefficient over √(3kT/m), with the density-of-states mass. It leaves out capture through excited or hydrogen-like states, other vibrations, Auger capture and light, so a real one can be far larger. The carrier is taken to be in its band, though many oxides trap holes by themselves. A host's atom between the sites, with an empty site beside it, has sometimes just swung aside by about 1 Å, with its bonds whole. A small v is a vacancy.", "notes_with_values_in_HSE06_unless_they_name_another_method": ["In this host HSE06 traps a hole with no defect, about 0.18 eV from its band's edge. So a defect binds one only by as much as its level is deeper than that.", "Some of these results are doubtful; see the notes after them."], "band_gap_eV": {"HSE06": 5.29, "DD-r²SCAN": 6.01, "HISS": 6.14, "r²SCAN": 4.15}, "level_above_valence_band_eV": {"HSE06": 0.45, "DD-r²SCAN": 0.86, "HISS": 0.97}, "distance_between_the_minima_u½Å": {"HSE06": 2.65, "DD-r²SCAN": 2.71, "HISS": 2.82}, "longest_move_of_an_atom_Å": {"HSE06": 0.18, "DD-r²SCAN": 0.18, "HISS": 0.18}, "part_of_each_relaxation_energy_from_ions_beyond_the_cell_eV": 0.27, "states": [{"charge": 1, "net_spin_μB": 2, "structure_in_HSE06": "One In lies on a 7-fold site of Zr, with 7 O at 2.08 to 2.52 Å.", "relaxation_is_a_rough_one_from_an_extended_curve_in": "HSE06 and DD-r²SCAN", "relaxation_energy_eV": {"HSE06": 1.07, "DD-r²SCAN": 1.12, "HISS": 1.31}, "phonon_energy_meV": {"HSE06": 32, "DD-r²SCAN": 33, "HISS": 34}, "Huang_Rhys_factor": {"HSE06": 28.0, "DD-r²SCAN": 29.0, "HISS": 34.0}}, {"charge": 0, "net_spin_μB": 1, "structure_in_HSE06": "One In lies on a 7-fold site of Zr, with 7 O at 2.09 to 2.51 Å.", "relaxation_energy_eV": {"HSE06": 1.19, "DD-r²SCAN": 1.24, "HISS": 1.36}, "phonon_energy_meV": {"HSE06": 35, "DD-r²SCAN": 35, "HISS": 36}, "Huang_Rhys_factor": {"HSE06": 29.0, "DD-r²SCAN": 31.0, "HISS": 34.0}}], "electron_capture": {"reaction": "In_Zr(+1) + e⁻ → In_Zr(0)", "centre": "attractive", "energy_released_eV": {"HSE06": 4.84, "DD-r²SCAN": 5.15, "HISS": 5.16}, "barrier_rests_on_an_extended_curve_in": "HSE06, DD-r²SCAN and HISS", "barrier_on_the_curves_eV": {"HSE06": "over 2.5", "DD-r²SCAN": "over 2.5", "HISS": "over 2.5"}, "Marcus's_barrier_eV": {"HSE06": "over 2.5", "DD-r²SCAN": "over 2.5", "HISS": "over 2.5"}, "emitted_light_eV": {"HSE06": 3.65, "DD-r²SCAN": 3.9, "HISS": 3.8}, "its_width_at_0_K_eV": {"HSE06": 0.53, "DD-r²SCAN": 0.54, "HISS": 0.56}, "doubts_on_the_cross_section": "In HSE06 the capture releases over three times its relaxation energy, where one vibration gives far too little, and other routes usually take over. An attractive centre often captures much faster through its hydrogen-like states.", "direct_multiphonon_cross_section_at_300_K_cm²": {"HSE06": "under 1e-24", "DD-r²SCAN": "under 1e-24", "HISS": "under 1e-24"}, "in_HSE06": {"coupling_eV_per_u½Å": 0.013, "coupling_taken_at": "In_Zr(+1)", "Sommerfeld_factor_at_300_K": 9.7}}, "hole_capture": {"reaction": "In_Zr(0) + h⁺ → In_Zr(+1)", "centre": "neutral", "energy_released_eV": {"HSE06": 0.45, "DD-r²SCAN": 0.86, "HISS": 0.97}, "barrier_rests_on_an_extended_curve_in": "HSE06, DD-r²SCAN and HISS", "barrier_on_the_curves_eV": {"DD-r²SCAN": 0.02, "HISS": 0.03}, "Marcus's_barrier_eV": {"HSE06": 0.1, "DD-r²SCAN": 0.02, "HISS": 0.02}, "absorbed_light_that_frees_the_carrier_eV": {"HSE06": 1.64, "DD-r²SCAN": 2.11, "HISS": 2.34}, "doubts_on_the_cross_section": "A value over 1.3e-14 cm² passes what s-wave scattering allows at 300 K, so it only shows that the capture is very fast.", "direct_multiphonon_cross_section_at_300_K_cm²": {"HSE06": 2.1e-15, "DD-r²SCAN": 4.2e-14, "HISS": 2.7e-14}, "its_range_among_the_hybrids_in_decades": 1.3, "in_HSE06": {"coupling_eV_per_u½Å": 0.052, "coupling_taken_at": "In_Zr(+1)", "Sommerfeld_factor_at_300_K": 1.0, "coefficient_at_300_K_cm³_per_s": 1.3e-08, "cross_section_cm²": {"150 K": 9.3e-16, "450 K": 3.3e-15}, "its_activation_energy_near_300_K_eV": 0.03}}, "agreement_between_methods": {"the_level_lies": {"in the gap's lower half": "HSE06, DD-r²SCAN and HISS"}, "the_lower_barrier_on_the_curves_is": {"the hole's": "HSE06, DD-r²SCAN and HISS"}, "the_electron's_capture_is": {"inverted": "HSE06, DD-r²SCAN and HISS"}, "the_hole's_capture_is": {"not inverted": "HSE06, DD-r²SCAN and HISS"}, "range_of_λ_among_the_hybrids_as_percent_of_its_mean": 17}, "atoms_in_HSE06": {"orbital_that_takes_the_carrier": "By Löwdin's projections at x = 0.5 and one k-point, which can make like atoms differ, it has 64% on O5 (mostly p), 9% on O9 (mostly p) and 5% on O8 (mostly p), and 5% on the half of the atoms that is furthest from the defect.", "bonds_and_near_distances_that_change_most_Å_from_+1_to_0": ["Zr1–O5 2.322 → 2.149", "O5–Zr2 2.171 → 2.026", "Zr2–O10 2.172 → 2.277", "Zr2–O11 2.089 → 2.192", "O5–In1 2.214 → 2.115", "O4–In1 2.197 → 2.284"], "columns": "atom | place at x = 0, in Å from the defect's middle | move to x = 1, in Å | moments at x = 0 and 1, in μB | Bader charges likewise", "nearest_atoms": ["In1 | 0.00 0.00 0.00 | -0.08 0.07 0.04 | 0.02 0.01 | 2.03 2.03", "O1 | -1.86 -0.87 -0.34 | 0.00 -0.08 -0.05 | 0.06 0.03 | -1.30 -1.31", "O2 | 0.64 -1.39 1.45 | -0.02 0.02 0.00 | 0.00 0.00 | -1.36 -1.37", "O3 | 1.41 1.30 -1.01 | 0.00 0.00 0.00 | 0.03 0.02 | -1.36 -1.37", "O4 | 1.06 -1.47 -1.25 | -0.02 0.01 0.01 | 0.00 0.00 | -1.37 -1.37", "O5 | -1.30 1.68 0.61 | 0.03 0.01 0.09 | 0.81 0.02 | -0.81 -1.32", "O6 | 1.03 1.23 1.71 | 0.07 0.01 0.01 | 0.00 0.00 | -1.37 -1.38", "O7 | -0.88 0.84 -2.21 | -0.01 0.00 0.01 | 0.60 0.61 | -0.95 -0.95", "Zr1 | -0.49 2.36 2.68 | -0.03 -0.05 -0.07 | 0.00 0.00 | 2.73 2.73", "O8 | -1.71 0.84 3.30 | -0.02 -0.01 0.07 | 0.03 0.00 | -1.33 -1.34", "Zr2 | -3.13 2.83 0.41 | 0.16 -0.07 0.01 | 0.00 0.00 | 2.72 2.73", "O9 | -1.78 4.17 -0.32 | -0.03 0.11 0.01 | 0.07 0.00 | -1.31 -1.34", "O10 | -4.16 3.84 -1.21 | 0.03 -0.03 -0.01 | 0.00 0.00 | -1.39 -1.39", "O11 | -4.61 3.91 1.42 | 0.04 -0.03 0.00 | 0.00 0.00 | -1.38 -1.39"]}, "curves_in_HSE06": {"columns": "x | Q in u½Å | the cell's energy in eV above its own minimum, of In_Zr(+1) | of In_Zr(0). Brackets mark a point that the curve leaves out, as one charge's electrons are changing their state there or before it, and a dash one that wasn't obtained.", "points": ["-1.74 | -4.62 | 2.588 | –", "-1.27 | -3.38 | 1.397 | –", "-0.83 | -2.22 | 0.601 | –", "-0.41 | -1.10 | 0.147 | (1.535)", "0.00 | 0.00 | 0.000 | 0.918", "0.25 | 0.66 | 0.052 | 0.534", "0.50 | 1.33 | 0.198 | 0.244", "0.75 | 1.99 | (0.395) | 0.063", "1.00 | 2.65 | (0.481) | 0.000", "1.38 | 3.65 | (0.630) | 0.151", "1.74 | 4.63 | (1.070) | 0.615", "2.10 | 5.59 | (1.845) | 1.417", "2.47 | 6.56 | (3.019) | 2.620"]}, "host_crystal": {"primitive_cell_Å": ["5.1534 0.0000 -0.0098", "0.0000 5.2249 0.0000", "-0.8617 0.0000 5.2606"], "supercell_matrix": [[-1, -2, -1], [1, -2, 1], [-2, 1, 1]], "nearest_image_Å": 12.5, "means_over_directions_in_r²SCAN": {"optical_permittivity": 4.86, "static_permittivity": 20.1, "mean_longitudinal_optical_phonon_meV": 87}, "masses_of_one_band_and_valley_in_HSE06": {"electron": {"density_of_states": 3.1, "harmonic_mean": 1.4}, "hole": {"density_of_states": 3.3, "harmonic_mean": 2.6}}}, "notes_on_the_results": {"notes_with_values_in_HSE06_unless_they_name_another_method": ["The search for starts, in HSE06 or r²SCAN, met a state well under its own lowest In_Zr(+1), at this charge or another, in which the host had rearranged further or another defect had formed. That state wasn't taken as a start.", "The search for starts, in HSE06 or r²SCAN, met a state well under its own lowest In_Zr(0), at this charge or another, in which the host had rearranged further or another defect had formed. That state wasn't taken as a start.", "In HISS the carrier changes its orbital on the defect between the minima. The curves keep to one orbital, so barriers beyond that change are less sure.", "In r²SCAN a carrier spread over the cell on relaxing, so there are no values.", "With no defect, this host traps two holes in HSE06 as an O–O bond, and this level is little deeper than that, if at all. "]}, "run_times": ["HSE06 relaxation and search for lower electronic states in our DFT code, 3 runs (144 atoms): 30 to 38 s each on one H100.", "HSE06 in our DFT code: both charges' relaxations, the points of both curves, and the searches for lower electronic states (144 atoms): 230 s on one H100.", "HSE06 relaxation of the perfect supercell, and band edges in the primitive cell, in our DFT code (144 atoms): 16 s on one H200.", "HSE06 electron–phonon couplings with the band edges in our DFT code (144 atoms): 96 s on one H100.", "DD-r²SCAN in our DFT code: both charges' relaxations, the points of both curves, and the searches for lower electronic states (144 atoms): 322 s on one H100.", "DD-r²SCAN relaxation of the perfect supercell, and band edges in the primitive cell, in our DFT code (144 atoms): 24 s on one H200.", "HISS in our DFT code: both charges' relaxations, the points of both curves, and the searches for lower electronic states (144 atoms): 331 s on one H100.", "HISS relaxation of the perfect supercell, and band edges in the primitive cell, in our DFT code (144 atoms): 33 s on one H200.", "r²SCAN in our DFT code: both charges' relaxations, the points of both curves, and the searches for lower electronic states (144 atoms): 1,831 s on 32 vCPUs (AMD EPYC 9755).", "r²SCAN relaxation of the perfect supercell, and band edges in the primitive cell, in our DFT code (144 atoms): 12 s on 32 vCPUs (AMD EPYC)."]}